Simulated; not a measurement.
{"formula": "C18H12ClN2O2Rh", "space_group": "P-1", "property": "refractive index and optical absorption", "method": {"name": "r²SCAN+rVV10 by independent particles, moved to HSE06's gap, without excitons, local fields, phonons or spin–orbit coupling", "program": "dft", "known_error": "In our tests on three crystals of molecules or rare-gas atoms the refractive index was 6 to 9% too high, partly because their relaxed cells are denser than the measured ones."}, "notes": ["If this gap lies between the filled and the empty d levels of Rh, excitations within that shell can absorb light far below it.", "The onsets rest on HSE06's gap, which is too narrow in such crystals, and leave out excitons, which lower a real edge and so take back much of that error, or reverse it. In our two tests, that gap lay 0.3 and 0.4 eV above the measured edge of absorption.", "The remaining notes are on the crystal's structure and ground state.", "In a crystal of molecules, the gap in r²SCAN+rVV10 was typically 35 to 45% narrower than by G₀W₀ in our tests."], "structure": {"cell": {"a": 6.89, "b": 9.082, "c": 13.867, "alpha": 94.87, "beta": 103.58, "gamma": 105.42}, "sites": [["N", "2i", 0.209, 0.0984, 0.1836], ["N", "2i", 0.2421, 0.2675, 0.0848], ["H", "2i", 0.1566, 0.8127, 0.3194], ["H", "2i", 0.1575, 0.0887, 0.3251], ["H", "2i", 0.189, 0.671, 0.1652], ["H", "2i", 0.1349, 0.4568, 0.0578], ["H", "2i", 0.2428, 0.8106, 0.0208], ["H", "2i", 0.243, 0.3895, 0.9648], ["H", "2i", 0.2861, 0.8112, 0.5671], ["H", "2i", 0.2873, 0.8503, 0.746], ["H", "2i", 0.3047, 0.029, 0.4707], ["H", "2i", 0.3158, 0.2861, 0.5523], ["H", "2i", 0.3173, 0.3266, 0.7312], ["H", "2i", 0.4116, 0.4949, 0.0824], ["Rh", "2i", 0.15, 0.3966, 0.2775], ["C", "2i", 0.0791, 0.5252, 0.3694], ["C", "2i", 0.1786, 0.8718, 0.2566], ["C", "2i", 0.1817, 0.022, 0.2629], ["C", "2i", 0.1977, 0.7922, 0.1684], ["C", "2i", 0.2273, 0.8676, 0.0893], ["C", "2i", 0.2077, 0.2471, 0.1748], ["C", "2i", 0.2378, 0.0249, 0.0975], ["C", "2i", 0.2621, 0.1356, 0.0344], ["C", "2i", 0.2597, 0.4119, 0.045], ["C", "2i", 0.2861, 0.1232, 0.9378], ["C", "2i", 0.2936, 0.9239, 0.6029], ["C", "2i", 0.2944, 0.9452, 0.7032], ["C", "2i", 0.3027, 0.0465, 0.5486], ["C", "2i", 0.2987, 0.1108, 0.8517], ["C", "2i", 0.3038, 0.0911, 0.7505], ["C", "2i", 0.3119, 0.1912, 0.5949], ["C", "2i", 0.3127, 0.2144, 0.6952], ["C", "2i", 0.3999, 0.4061, 0.3621], ["O", "2i", 0.0301, 0.6021, 0.4227], ["O", "2i", 0.4405, 0.5883, 0.5859], ["Cl", "2i", 0.1694, 0.6131, 0.8404]], "relaxed_in": "r²SCAN+rVV10", "starting_structure": "a measured one from the Crystallography Open Database"}, "values": {"refractive_index_at_long_wavelengths": 2.0, "electronic_permittivity": 4.02, "refractive_index_at_589_nm": 2.22, "refractive_index_at_589_nm_by_polarisation": {"at 32° from a": 1.74, "at 9° from b": 2.07, "at 7° from c": 2.73}, "birefringence_at_long_wavelengths": 0.63, "birefringence_at_589_nm": 0.989, "abbe_number": null, "onset_of_direct_absorption_at_1_per_μm_eV": 2.72, "onset_above_band_gap_eV": 0.02, "onset_of_direct_absorption_at_10_per_μm_eV": 2.72, "direct_absorption_at_589_nm_per_μm": 0, "efficiency_of_an_ideal_solar_cell_0.5_μm_thick_by_direct_absorption_percent": 8.4}, "ground_state": {"method": "r²SCAN+rVV10", "program": "dft", "energy_above_hull_meV_per_atom": 297, "magnetic_order": "none"}, "notes_on_the_results": {"notes": ["Every transition is moved up by 0.58 eV, which makes the least direct gap 2.72 eV, as in HSE06. The band gap in HSE06 is 2.69 eV, and without phonons nothing is absorbed between the two.", "The transition across r²SCAN+rVV10's least direct gap, at Γ, is allowed: its Kane energy 2|p|²/m is 1.36 eV, as a mean over polarisations.", "Some polarisation reaches 1 per μm at 2.72 eV, and at 2.93 eV all of them do, a spread of 0.21 eV. The first polarisation lies at 19° from c and the last at 37° from b, 88° apart.", "Up to 10 eV, the mean ε₂, smoothed by 0.1 eV, has 6 peaks, of which the lowest in energy and the most prominent are 4.8 at 3.0 eV, 2.9 at 3.8 eV, 3.7 at 6.1 eV and 3.6 at 7.7 eV.", "The mean index rises by 0.3783 from 656 to 486 nm, for an Abbe number of 3.2, which doesn't count, since the crystal absorbs at or near those wavelengths.", "Sunlight (AM1.5G) offers 4.1 mA/cm² above the band gap of 2.69 eV, of which a film 500 nm thick on a mirror, with no reflection at its front, absorbs 3.8. With only the radiative loss of a perfect absorber with that gap, a film's efficiency would be 8.4%.", "The remaining notes are on the crystal's structure and ground state.", "Its volume ends 7% smaller than in the measured structure from which it began. The calculation leaves out thermal and zero-point expansion."]}, "run_times": {"this_property": ["HSE06 single point with band energies (72 atoms, 12 k-points, bands at 7 k-points): 48 s on 32 vCPUs (Intel Xeon).", "r²SCAN+rVV10 single point with independent-particle optics (72 atoms, 24 k-points, 12-point k-mesh for the optics, 326 bands, k·p interpolation between the k-points): 73 s on 16 vCPUs (Intel Xeon).", "r²SCAN+rVV10 single point with independent-particle optics (72 atoms, 24 k-points, 1 k-point for the optics, 106 empty bands): 58 s on 16 vCPUs (Intel Xeon).", "Together these used 61 vCPU-minutes."]}}